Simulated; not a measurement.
{"series": "recombinative desorption, as the cover of the other sites changes (reaction: H* + H* → H₂(g); crystal: Si₀.₇₅Ge₀.₂₅; face: (001)-2×1; at the two atoms of one dimer (Si–H and Si–H))", "what_changes": "the cover of the other sites", "about": "These values are gathered from the members' own records, and the series may have further members that aren't given here. A pair of members is compared in the methods that have both. The methods disagree on it if two put it in opposite orders, each by more than any stated margin, and it's otherwise too close to tell if one is within that margin. Signs are counted likewise. A percentage is null where the mean size is within the margin. Agreement between methods doesn't show that they're right.", "quantities": [{"quantity": "the barrier from the lowest earlier minimum on the surface to the saddle, in eV", "methods_and_checks": [{"for": ["H"], "about": "Plane-wave PAW DFT on slabs in the DFT code, with no zero-point terms. A learned potential proposed the structures, r²SCAN+rVV10 converged them, and any other method is a single point on those. This sort of step missed our check against measurements. Against 6 measured barriers to the desorption of H₂ from Si, Ge and diamond, and of HCl and HBr from Ge, with zero-point terms added and the lowest of our mechanisms for each, r²SCAN+rVV10 was off by 0.33 eV on average (15% of their mean size), and too high in 4. On the same structures the error was 0.34 eV (15%) in HSE06-D3(BJ), 0.43 eV (19%) in rev-vdW-DF2, 0.49 eV (21%) in RPBE. Of 8 differences over 0.3 eV between those cases, r²SCAN+rVV10 had the right sign in 8, and was off by 0.63 eV (39%) on average. Most of the references rest on desorption peaks with an assumed prefactor, and are uncertain by about 15%. The largest misses, on diamond, are each for one mechanism. RPBE has no dispersion term, so can put a state that dispersion binds, as it does a large adsorbed molecule, far too high. The methods' agreement is therefore also counted without it. A value “on a cluster” is a hybrid's on the slab, corrected to the named method on a cluster that is cut from it, and so isn't independent of that hybrid's."}, {"for": ["none"], "about": "Plane-wave PAW DFT on slabs in the DFT code, with no zero-point terms. A learned potential proposed the structures, r²SCAN+rVV10 converged them, and any other method is a single point on those. This sort of step missed our check against measurements. Against 6 measured barriers to the desorption of H₂ from Si, Ge and diamond, and of HCl and HBr from Ge, with zero-point terms added and the lowest of our mechanisms for each, r²SCAN+rVV10 was off by 0.33 eV on average (15% of their mean size), and too high in 4. On the same structures the error was 0.34 eV (15%) in HSE06-D3(BJ), 0.43 eV (19%) in rev-vdW-DF2, 0.49 eV (21%) in RPBE. Of 8 differences over 0.3 eV between those cases, r²SCAN+rVV10 had the right sign in 8, and was off by 0.63 eV (39%) on average. Most of the references rest on desorption peaks with an assumed prefactor, and are uncertain by about 15%. The largest misses, on diamond, are each for one mechanism. RPBE has no dispersion term, so can put a state that dispersion binds, as it does a large adsorbed molecule, far too high. The methods' agreement is therefore also counted without it."}], "members": [{"member": "H", "r²SCAN+rVV10": 2.68, "CCSD(T) on a cluster": 2.92, "HSE06-D3(BJ)": 2.64, "rev-vdW-DF2": 2.5, "RPBE": 2.52, "ωB97M-V": 2.91}, {"member": "none", "r²SCAN+rVV10": 2.46, "HSE06-D3(BJ)": 2.42, "rev-vdW-DF2": 2.29, "RPBE": 2.3}], "agreement": {"margin": 0.03, "all methods but CCSD(T) on a cluster and RPBE": {"on_each_member's_sign": {"agree": 2, "disagree": 0}, "on_each_pair's_order": {"agree": 1, "disagree": 0}}, "all methods": {"on_each_member's_sign": {"agree": 2, "disagree": 0}, "on_each_pair's_order": {"agree": 1, "disagree": 0}}, "HSE06-D3(BJ) against r²SCAN+rVV10": {"on_each_member's_sign": {"agree": 2, "disagree": 0}, "on_each_pair's_order": {"agree": 1, "disagree": 0}, "mean_difference": -0.04, "mean_absolute_difference_as_percent_of_the_mean_size": 1.6, "mean_absolute_difference_in_changes_between_members_as_percent_of_their_mean_size": 0.0}, "rev-vdW-DF2 against r²SCAN+rVV10": {"on_each_member's_sign": {"agree": 2, "disagree": 0}, "on_each_pair's_order": {"agree": 1, "disagree": 0}, "mean_difference": -0.175, "mean_absolute_difference_as_percent_of_the_mean_size": 6.8, "mean_absolute_difference_in_changes_between_members_as_percent_of_their_mean_size": 4.5}, "RPBE against r²SCAN+rVV10": {"on_each_member's_sign": {"agree": 2, "disagree": 0}, "on_each_pair's_order": {"agree": 1, "disagree": 0}, "mean_difference": -0.16, "mean_absolute_difference_as_percent_of_the_mean_size": 6.2, "mean_absolute_difference_in_changes_between_members_as_percent_of_their_mean_size": 0.0}}}, {"quantity": "the largest rise on the whole way from the reactants to the products, any desorption included, in eV", "methods_and_checks": [{"for": ["H"], "about": "Plane-wave PAW DFT on slabs in the DFT code, with no zero-point terms. A learned potential proposed the structures, r²SCAN+rVV10 converged them, and any other method is a single point on those. This sort of step missed our check against measurements. Against 6 measured barriers to the desorption of H₂ from Si, Ge and diamond, and of HCl and HBr from Ge, with zero-point terms added and the lowest of our mechanisms for each, r²SCAN+rVV10 was off by 0.33 eV on average (15% of their mean size), and too high in 4. On the same structures the error was 0.34 eV (15%) in HSE06-D3(BJ), 0.43 eV (19%) in rev-vdW-DF2, 0.49 eV (21%) in RPBE. Of 8 differences over 0.3 eV between those cases, r²SCAN+rVV10 had the right sign in 8, and was off by 0.63 eV (39%) on average. Most of the references rest on desorption peaks with an assumed prefactor, and are uncertain by about 15%. The largest misses, on diamond, are each for one mechanism. RPBE has no dispersion term, so can put a state that dispersion binds, as it does a large adsorbed molecule, far too high. The methods' agreement is therefore also counted without it. A value “on a cluster” is a hybrid's on the slab, corrected to the named method on a cluster that is cut from it, and so isn't independent of that hybrid's."}, {"for": ["none"], "about": "Plane-wave PAW DFT on slabs in the DFT code, with no zero-point terms. A learned potential proposed the structures, r²SCAN+rVV10 converged them, and any other method is a single point on those. This sort of step missed our check against measurements. Against 6 measured barriers to the desorption of H₂ from Si, Ge and diamond, and of HCl and HBr from Ge, with zero-point terms added and the lowest of our mechanisms for each, r²SCAN+rVV10 was off by 0.33 eV on average (15% of their mean size), and too high in 4. On the same structures the error was 0.34 eV (15%) in HSE06-D3(BJ), 0.43 eV (19%) in rev-vdW-DF2, 0.49 eV (21%) in RPBE. Of 8 differences over 0.3 eV between those cases, r²SCAN+rVV10 had the right sign in 8, and was off by 0.63 eV (39%) on average. Most of the references rest on desorption peaks with an assumed prefactor, and are uncertain by about 15%. The largest misses, on diamond, are each for one mechanism. RPBE has no dispersion term, so can put a state that dispersion binds, as it does a large adsorbed molecule, far too high. The methods' agreement is therefore also counted without it."}], "members": [{"member": "H", "r²SCAN+rVV10": 2.68, "CCSD(T) on a cluster": 2.92, "HSE06-D3(BJ)": 2.64, "rev-vdW-DF2": 2.5, "RPBE": 2.52, "ωB97M-V": 2.91}, {"member": "none", "r²SCAN+rVV10": 2.46, "HSE06-D3(BJ)": 2.42, "rev-vdW-DF2": 2.29, "RPBE": 2.3}], "agreement": {"margin": 0.03, "all methods but CCSD(T) on a cluster and RPBE": {"on_each_member's_sign": {"agree": 2, "disagree": 0}, "on_each_pair's_order": {"agree": 1, "disagree": 0}}, "all methods": {"on_each_member's_sign": {"agree": 2, "disagree": 0}, "on_each_pair's_order": {"agree": 1, "disagree": 0}}, "HSE06-D3(BJ) against r²SCAN+rVV10": {"on_each_member's_sign": {"agree": 2, "disagree": 0}, "on_each_pair's_order": {"agree": 1, "disagree": 0}, "mean_difference": -0.04, "mean_absolute_difference_as_percent_of_the_mean_size": 1.6, "mean_absolute_difference_in_changes_between_members_as_percent_of_their_mean_size": 0.0}, "rev-vdW-DF2 against r²SCAN+rVV10": {"on_each_member's_sign": {"agree": 2, "disagree": 0}, "on_each_pair's_order": {"agree": 1, "disagree": 0}, "mean_difference": -0.175, "mean_absolute_difference_as_percent_of_the_mean_size": 6.8, "mean_absolute_difference_in_changes_between_members_as_percent_of_their_mean_size": 4.5}, "RPBE against r²SCAN+rVV10": {"on_each_member's_sign": {"agree": 2, "disagree": 0}, "on_each_pair's_order": {"agree": 1, "disagree": 0}, "mean_difference": -0.16, "mean_absolute_difference_as_percent_of_the_mean_size": 6.2, "mean_absolute_difference_in_changes_between_members_as_percent_of_their_mean_size": 0.0}}}, {"quantity": "the reaction energy, in eV", "methods_and_checks": [{"for": ["H"], "about": "Plane-wave PAW DFT on slabs in the DFT code, with no zero-point terms. A learned potential proposed the structures, r²SCAN+rVV10 converged them, and any other method is a single point on those. This sort of step missed our check against measurements. Against 6 measured barriers to the desorption of H₂ from Si, Ge and diamond, and of HCl and HBr from Ge, with zero-point terms added and the lowest of our mechanisms for each, r²SCAN+rVV10 was off by 0.33 eV on average (15% of their mean size), and too high in 4. On the same structures the error was 0.34 eV (15%) in HSE06-D3(BJ), 0.43 eV (19%) in rev-vdW-DF2, 0.49 eV (21%) in RPBE. Of 8 differences over 0.3 eV between those cases, r²SCAN+rVV10 had the right sign in 8, and was off by 0.63 eV (39%) on average. Most of the references rest on desorption peaks with an assumed prefactor, and are uncertain by about 15%. The largest misses, on diamond, are each for one mechanism. RPBE has no dispersion term, so can put a state that dispersion binds, as it does a large adsorbed molecule, far too high. The methods' agreement is therefore also counted without it. A value “on a cluster” is a hybrid's on the slab, corrected to the named method on a cluster that is cut from it, and so isn't independent of that hybrid's."}, {"for": ["none"], "about": "Plane-wave PAW DFT on slabs in the DFT code, with no zero-point terms. A learned potential proposed the structures, r²SCAN+rVV10 converged them, and any other method is a single point on those. This sort of step missed our check against measurements. Against 6 measured barriers to the desorption of H₂ from Si, Ge and diamond, and of HCl and HBr from Ge, with zero-point terms added and the lowest of our mechanisms for each, r²SCAN+rVV10 was off by 0.33 eV on average (15% of their mean size), and too high in 4. On the same structures the error was 0.34 eV (15%) in HSE06-D3(BJ), 0.43 eV (19%) in rev-vdW-DF2, 0.49 eV (21%) in RPBE. Of 8 differences over 0.3 eV between those cases, r²SCAN+rVV10 had the right sign in 8, and was off by 0.63 eV (39%) on average. Most of the references rest on desorption peaks with an assumed prefactor, and are uncertain by about 15%. The largest misses, on diamond, are each for one mechanism. RPBE has no dispersion term, so can put a state that dispersion binds, as it does a large adsorbed molecule, far too high. The methods' agreement is therefore also counted without it."}], "members": [{"member": "H", "r²SCAN+rVV10": 2.18, "CCSD(T) on a cluster": 2.23, "HSE06-D3(BJ)": 2.15, "rev-vdW-DF2": 1.91, "RPBE": 1.8, "ωB97M-V": 2.35}, {"member": "none", "r²SCAN+rVV10": 2.04, "HSE06-D3(BJ)": 1.98, "rev-vdW-DF2": 1.75, "RPBE": 1.61}], "agreement": {"margin": 0.03, "all methods but CCSD(T) on a cluster and RPBE": {"on_each_member's_sign": {"agree": 2, "disagree": 0}, "on_each_pair's_order": {"agree": 1, "disagree": 0}}, "all methods": {"on_each_member's_sign": {"agree": 2, "disagree": 0}, "on_each_pair's_order": {"agree": 1, "disagree": 0}}, "HSE06-D3(BJ) against r²SCAN+rVV10": {"on_each_member's_sign": {"agree": 2, "disagree": 0}, "on_each_pair's_order": {"agree": 1, "disagree": 0}, "mean_difference": -0.045, "mean_absolute_difference_as_percent_of_the_mean_size": 2.1, "mean_absolute_difference_in_changes_between_members_as_percent_of_their_mean_size": 21.4}, "rev-vdW-DF2 against r²SCAN+rVV10": {"on_each_member's_sign": {"agree": 2, "disagree": 0}, "on_each_pair's_order": {"agree": 1, "disagree": 0}, "mean_difference": -0.28, "mean_absolute_difference_as_percent_of_the_mean_size": 13.3, "mean_absolute_difference_in_changes_between_members_as_percent_of_their_mean_size": 14.3}, "RPBE against r²SCAN+rVV10": {"on_each_member's_sign": {"agree": 2, "disagree": 0}, "on_each_pair's_order": {"agree": 1, "disagree": 0}, "mean_difference": -0.405, "mean_absolute_difference_as_percent_of_the_mean_size": 19.2, "mean_absolute_difference_in_changes_between_members_as_percent_of_their_mean_size": 35.7}}}]}